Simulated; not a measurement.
{"material": "Ag on InAlP₂(110)", "family": "semiconductors under one contact", "design": {"semiconductor": "InAlP2", "face": "(110)", "contact": "Ag"}, "name": "Ag on InAlP₂(110)", "semiconductor": "InAlP2", "semiconductor_face": "(110)", "contact": "Ag", "contact_structure": "fcc", "contact_space_group": "Fm-3m", "spin": "none, so any magnetic order is left out", "terminating_element": null, "segregated_element": null, "method": "Periodic cells of alternating semiconductor and contact, each with two interfaces and its own orientation of the contact, which takes the strain. The learned potential PET-MAD chose each cell's endings and arrangement. Our DFT code then relaxed all but the semiconductor's middle in r²SCAN (PAW, 480 eV). A barrier joins r²SCAN's Fermi level to the bulk's HSE06 band edges through the electrostatic potential in that middle, with spin–orbit coupling in the valence edge. It and the interface energy are means of the cell's two interfaces. The interface energy is against the bulk semiconductor and the strained contact, whose strain energy is the learned potential's, at the chemical potentials given, which are in the middle of any range that is left free, and against the pure element for any added atoms. That with no reservoir has each cell at the potentials that favour it least, of those that the two crystals allow with the difference between the two mixed elements held as given. A relaxation has settled once its forces are under 0.12 eV/Å and the next step promises under 0.03 eV, or once they are under 0.35 eV/Å and two steps have gained under 0.03 eV.", "check_against_measurements": {"summary": "The calculated electron barriers were compared with 84 published values, for cleanly laid metals and a few silicides on 16 semiconductors, and their difference between two semiconductors under one contact was 0.42 eV off (root mean square), or 0.38 eV without two partly finished cases. Diamond, SiC, GaN and ZnO were then set aside, as their barriers had been 0.6 to 1.2 eV off in separate checks of changing the contact, and on the other eleven it was 0.30 eV off, against 0.58 eV for predicting none, with barriers that were 0.16 eV too low on average, and nearly 0.4 eV on ZnS, ZnTe and CdTe. The difference between two contacts on one III–V crystal was worse than predicting none, and so was that between two nitrides or other such compounds on Si or Ge. On Ge, counting a later comparison, six of the seven contacts that were calculated under 0.35 eV measure 0.49 to 0.60. The ordered alloys, InAs, GaSb, AlSb, AlP, BP, BAs, BeTe, CdSe, the polar faces of CdS, compound contacts on any of these but Si and Ge, hole barriers, interface energies and the effect of changing the face are unchecked.", "properties": {"electron barrier": {"bar": "missed, with an error in a change of 0.42 eV, against a bar of 0.40 and 1.50 for predicting no change, once two partly finished cases are counted", "least_change_taken_as_resolved": "0.45 eV"}}, "failed": {"a barrier's change between two contacts on one III–V crystal": "an error in a change of 0.22 eV, against a bar of 0.40 and 0.17 for predicting no change", "a barrier's change between two nitrides or other such compounds on Si or Ge": "an error in a change of 0.36 eV, against a bar of 0.40 and 0.26 for predicting no change"}}, "notes": ["every interface is clean and at 0 K; the search lets the outer 3 to 4 Å of each crystal mix, which for a reactive metal can take up most or all of the contact, as that may be only 11 Å thick", "the search is short and can miss the lowest arrangement, and the barriers have no image lowering or band bending", "the k-mesh is shifted to leave out the zone's centre, so states at a band's very edge aren't sampled; a negative barrier means that the Fermi level lies in the band, and its size is rough", "VASP supplied the band edges' small steps from the k-mesh to the true extrema, and the spin–orbit shift", "the two mixed elements' chemical potentials differ as the energies of formation of InP and AlP do, or as nearly as the contact allows", "InAlP₂ is an ordered crystal, which stands for the alloy with equal parts"], "electron_barrier_eV": 1.41, "hole_barrier_eV": 0.83, "hse06_band_gap_eV": 2.23, "interface_energy_J_per_m2": 0.81, "interface_energy_with_no_reservoir_J_per_m2": 0.83, "values_are": "means over the cells", "cells_without_a_result": 0, "barrier_standard_error_eV": 0.08, "barrier_standard_error_is": "from the 0.14 eV by which such a contact's cells usually scatter", "chemical_potentials_against_the_elements_eV": {"In": -0.36, "Al": -1.1, "P": -0.36, "Ag": 0.0}, "cells": [{"contact_face": "(110)", "contact_strains_percent": [-2.0, -2.3], "area_angstrom2": 45.7, "formula": "Ag31Al12In15P26", "electron_barrier_eV": 1.46, "hole_barrier_eV": 0.77, "interface_energy_J_per_m2": 0.79, "rough_electron_barriers_at_the_semiconductors_upper_and_lower_faces_from_the_field_in_its_middle_eV": [1.57, 1.35], "k_mesh": [4, 4, 1], "largest_force_eV_per_angstrom": 0.031, "relaxation_settled": true, "thickest_mixed_layer_angstrom": 0.0, "contact_atoms": 31, "contact_atoms_over_3.6_angstrom_from_the_semiconductors": 19, "structure_from_the_learned_potential": {"lattice_angstrom": [[4.012, 5.692, 0.0], [-4.012, 5.692, 0.0], [-3.071, -0.027, 38.598]], "species": ["Ag", "Ag", "Ag", "Ag", "Ag", "Ag", "Ag", "Ag", "Ag", "Ag", "In", "In", "P", "P", "P", "P", "Al", "Al", "In", "In", "P", "P", "Al", "P", "Al", "P", "In", "In", "P", "P", "Al", "P", "Al", "P", "In", "In", "P", "P", "Al", "P", "Al", "P", "In", "In", "P", "P", "Al", "P", "Al", "P", "P", "P", "In", "In", "Al", "Al", "P", "P", "P", "P", "In", "In", "Ag", "In", "Ag", "Ag", "Ag", "Ag", "Ag", "Ag", "Ag", "Ag", "Ag", "Ag", "Ag", "Ag", "Ag", "Ag", "Ag", "Ag", "Ag", "Ag", "Ag", "Ag"], "cartesian_positions_angstrom": [[3.085, 6.129, -16.212], [-0.927, 6.132, -16.212], [-0.924, 8.992, -16.148], [-0.924, 3.299, -16.148], [1.124, 1.896, -14.727], [1.124, 7.588, -14.726], [-2.963, 4.698, -14.623], [1.048, 4.698, -14.622], [3.088, 6.231, -13.329], [-0.925, 6.231, -13.328], [-1.989, 8.521, -12.164], [2.023, 8.52, -12.164], [0.014, 10.074, -11.993], [0.014, 4.382, -11.993], [-2.0, 6.984, -10.075], [2.012, 6.984, -10.075], [0.013, 5.684, -10.011], [0.013, 11.376, -10.011], [-2.005, 8.532, -8.051], [2.006, 8.532, -8.051], [0.002, 10.087, -8.007], [0.002, 4.395, -8.007], [-4.012, 5.692, -6.018], [-2.006, 6.986, -6.018], [0.0, 5.692, -6.018], [2.006, 6.986, -6.018], [2.006, 2.846, -4.012], [-2.006, 2.846, -4.012], [0.0, 10.09, -4.012], [0.0, 4.398, -4.012], [-4.012, 5.692, -2.006], [-2.006, 6.986, -2.006], [0.0, 5.692, -2.006], [2.006, 6.986, -2.006], [2.006, 2.846, 0.0], [-2.006, 2.846, 0.0], [0.0, 10.09, 0.0], [0.0, 4.398, 0.0], [-4.012, 5.692, 2.006], [-2.006, 6.986, 2.006], [0.0, 5.692, 2.006], [2.006, 6.986, 2.006], [2.006, 2.846, 4.012], [-2.006, 2.846, 4.012], [0.0, 10.09, 4.012], [0.0, 4.398, 4.012], [-4.012, 5.692, 6.018], [-2.006, 6.986, 6.018], [0.0, 5.692, 6.018], [2.006, 6.986, 6.018], [-0.004, 10.061, 7.979], [-0.004, 4.391, 8.001], [-2.02, 8.515, 8.073], [2.01, 8.514, 8.074], [-0.005, 11.356, 9.959], [-0.005, 5.66, 10.019], [-2.013, 6.968, 10.097], [2.004, 6.968, 10.098], [-0.01, 9.973, 11.885], [-0.009, 4.372, 11.987], [-2.056, 8.455, 12.23], [2.033, 8.457, 12.23], [0.004, 6.245, 13.539], [0.003, 0.49, 13.572], [-2.008, 7.572, 14.944], [2.02, 7.572, 14.943], [-1.923, 4.67, 14.97], [1.935, 4.67, 14.973], [0.007, 8.969, 16.376], [0.007, 0.404, 16.474], [0.006, 6.145, 16.479], [0.006, 3.264, 16.498], [-2.006, 4.686, 17.948], [-1.994, 7.541, 17.941], [2.02, 4.686, 17.948], [2.008, 7.54, 17.94], [0.007, 0.418, 19.436], [0.007, 3.268, 19.454], [0.007, 6.104, 19.437], [0.007, 8.957, 19.432], [2.006, 7.536, 20.922], [-1.997, 4.678, 20.959], [-2.0, 7.536, 20.922], [2.022, 4.678, 20.959]]}, "structure_relaxed_in_r2scan": {"lattice_angstrom": [[4.012, 5.692, 0.0], [-4.012, 5.692, 0.0], [-2.989, -0.032, 38.577]], "species": ["Ag", "Ag", "Ag", "Ag", "Ag", "Ag", "Ag", "Ag", "Ag", "Ag", "In", "In", "P", "P", "P", "P", "Al", "Al", "In", "In", "P", "P", "Al", "P", "Al", "P", "In", "In", "P", "P", "Al", "P", "Al", "P", "In", "In", "P", "P", "Al", "P", "Al", "P", "In", "In", "P", "P", "Al", "P", "Al", "P", "P", "P", "In", "In", "Al", "Al", "P", "P", "P", "P", "In", "In", "Ag", "In", "Ag", "Ag", "Ag", "Ag", "Ag", "Ag", "Ag", "Ag", "Ag", "Ag", "Ag", "Ag", "Ag", "Ag", "Ag", "Ag", "Ag", "Ag", "Ag", "Ag"], "cartesian_positions_angstrom": [[3.049, 6.132, -16.215], [-0.966, 6.138, -16.219], [-0.965, 8.993, -16.165], [-0.964, 3.296, -16.178], [1.092, 1.895, -14.735], [1.09, 7.583, -14.73], [-2.982, 4.7, -14.639], [1.007, 4.693, -14.64], [3.061, 6.221, -13.338], [-0.953, 6.225, -13.331], [-1.959, 8.513, -12.15], [2.054, 8.496, -12.152], [0.046, 10.077, -12.004], [0.039, 4.388, -11.996], [-1.982, 6.976, -10.056], [2.032, 6.974, -10.048], [0.034, 5.679, -10.003], [0.033, 11.368, -10.005], [-1.995, 8.531, -8.042], [2.018, 8.531, -8.039], [0.013, 10.083, -8.009], [0.012, 4.392, -8.008], [-4.012, 5.692, -6.018], [-2.006, 6.986, -6.018], [0.0, 5.692, -6.018], [2.006, 6.986, -6.018], [2.006, 2.846, -4.012], [-2.006, 2.846, -4.012], [0.0, 10.09, -4.012], [0.0, 4.398, -4.012], [-4.012, 5.692, -2.006], [-2.006, 6.986, -2.006], [0.0, 5.692, -2.006], [2.006, 6.986, -2.006], [2.006, 2.846, 0.0], [-2.006, 2.846, 0.0], [0.0, 10.09, 0.0], [0.0, 4.398, 0.0], [-4.012, 5.692, 2.006], [-2.006, 6.986, 2.006], [0.0, 5.692, 2.006], [2.006, 6.986, 2.006], [2.006, 2.846, 4.012], [-2.006, 2.846, 4.012], [0.0, 10.09, 4.012], [0.0, 4.398, 4.012], [-4.012, 5.692, 6.018], [-2.006, 6.986, 6.018], [0.0, 5.692, 6.018], [2.006, 6.986, 6.018], [-0.01, 10.06, 7.983], [-0.011, 4.387, 8.0], [-2.025, 8.516, 8.062], [2.005, 8.514, 8.062], [-0.021, 11.35, 9.96], [-0.022, 5.66, 10.006], [-2.029, 6.967, 10.078], [1.988, 6.964, 10.074], [-0.03, 9.992, 11.92], [-0.044, 4.374, 11.981], [-2.089, 8.455, 12.215], [2.014, 8.432, 12.227], [0.014, 6.224, 13.558], [0.002, 0.548, 13.572], [-1.992, 7.57, 14.958], [1.994, 7.573, 14.958], [-1.936, 4.674, 15.005], [1.96, 4.67, 15.016], [0.011, 8.967, 16.415], [0.012, 0.401, 16.481], [0.007, 6.131, 16.485], [0.008, 3.264, 16.5], [-2.0, 4.686, 17.957], [-1.988, 7.544, 17.956], [2.017, 4.684, 17.958], [2.012, 7.54, 17.952], [0.022, 0.42, 19.414], [0.021, 3.265, 19.436], [0.02, 6.105, 19.416], [0.021, 8.96, 19.42], [2.023, 7.533, 20.87], [-1.961, 4.681, 20.935], [-1.986, 7.538, 20.88], [2.059, 4.681, 20.932]]}}, {"contact_face": "(100)", "contact_strains_percent": [3.6, -2.0], "area_angstrom2": 68.5, "formula": "Ag48Al18In21P39", "electron_barrier_eV": 1.45, "hole_barrier_eV": 0.78, "interface_energy_J_per_m2": 0.76, "k_mesh": [6, 2, 1], "largest_force_eV_per_angstrom": 0.019, "relaxation_settled": true, "thickest_mixed_layer_angstrom": 0.0, "contact_atoms": 48, "contact_atoms_over_3.6_angstrom_from_the_semiconductors": 27, "structure_from_the_learned_potential": {"lattice_angstrom": [[0.0, 5.692, 0.0], [-12.035, 0.0, 0.0], [-3.755, -2.861, 38.519]], "species": ["Ag", "Ag", "Ag", "Ag", "Ag", "Ag", "Ag", "Ag", "Ag", "Ag", "Ag", "Ag", "In", "In", "In", "P", "P", "P", "P", "P", "P", "Al", "Al", "Al", "In", "In", "In", "P", "P", "P", "Al", "P", "Al", "P", "Al", "P", "In", "In", "In", "P", "P", "P", "Al", "P", "Al", "P", "Al", "P", "In", "In", "In", "P", "P", "P", "Al", "P", "Al", "P", "Al", "P", "In", "In", "In", "P", "P", "P", "Al", "P", "Al", "P", "Al", "P", "P", "P", "P", "In", "In", "In", "Al", "Al", "Al", "P", "P", "P", "P", "P", "P", "In", "In", "In", "Ag", "Ag", "Ag", "Ag", "Ag", "Ag", "Ag", "Ag", "Ag", "Ag", "Ag", "Ag", "Ag", "Ag", "Ag", "Ag", "Ag", "Ag", "Ag", "Ag", "Ag", "Ag", "Ag", "Ag", "Ag", "Ag", "Ag", "Ag", "Ag", "Ag", "Ag", "Ag", "Ag", "Ag", "Ag", "Ag"], "cartesian_positions_angstrom": [[-5.521, 4.78, -15.281], [-2.561, 4.775, -15.279], [-8.543, 4.709, -15.226], [-11.58, 4.705, -15.223], [-5.623, 2.014, -15.147], [-2.447, 2.008, -15.144], [-11.491, 1.91, -15.103], [-8.651, 1.918, -15.099], [-4.043, 0.606, -13.367], [-7.025, 0.457, -13.323], [-1.064, 0.433, -13.305], [-10.057, 5.891, -13.153], [-10.011, 2.796, -12.334], [-2.033, 2.813, -12.242], [-5.972, 2.809, -12.235], [-12.011, 4.349, -11.972], [-8.02, 4.35, -11.969], [-4.002, 4.355, -11.921], [-10.023, 1.298, -10.134], [-1.992, 1.291, -10.091], [-6.016, 1.29, -10.086], [-12.025, 5.678, -9.998], [-8.02, 5.678, -9.995], [-4.005, 5.679, -9.971], [-10.027, 2.83, -8.073], [-1.998, 2.834, -8.062], [-6.019, 2.835, -8.062], [-12.026, 4.39, -7.998], [-8.025, 4.389, -7.996], [-4.007, 4.382, -7.982], [-8.024, 0.0, -6.018], [-10.03, 1.294, -6.018], [-4.012, 0.0, -6.018], [-6.018, 1.294, -6.018], [-12.035, 0.0, -6.018], [-2.006, 1.294, -6.018], [-10.03, 2.846, -4.012], [-6.018, 2.846, -4.012], [-2.006, 2.846, -4.012], [-8.024, 4.398, -4.012], [-4.012, 4.398, -4.012], [-12.035, 4.398, -4.012], [-8.024, 0.0, -2.006], [-10.03, 1.294, -2.006], [-4.012, 0.0, -2.006], [-6.018, 1.294, -2.006], [-12.035, 0.0, -2.006], [-2.006, 1.294, -2.006], [-10.03, 2.846, 0.0], [-6.018, 2.846, 0.0], [-2.006, 2.846, 0.0], [-8.024, 4.398, 0.0], [-4.012, 4.398, 0.0], [-12.035, 4.398, 0.0], [-8.024, 0.0, 2.006], [-10.03, 1.294, 2.006], [-4.012, 0.0, 2.006], [-6.018, 1.294, 2.006], [-12.035, 0.0, 2.006], [-2.006, 1.294, 2.006], [-10.03, 2.846, 4.012], [-6.018, 2.846, 4.012], [-2.006, 2.846, 4.012], [-8.024, 4.398, 4.012], [-4.012, 4.398, 4.012], [-12.035, 4.398, 4.012], [-8.024, 0.0, 6.018], [-10.03, 1.294, 6.018], [-4.012, 0.0, 6.018], [-6.018, 1.294, 6.018], [-12.035, 0.0, 6.018], [-2.006, 1.294, 6.018], [-8.031, 4.378, 7.981], [-4.008, 4.382, 7.99], [-12.041, 4.387, 8.0], [-6.02, 2.833, 8.063], [-10.039, 2.827, 8.071], [-2.007, 2.826, 8.076], [-8.028, 5.67, 9.971], [-4.015, 5.668, 9.987], [-0.006, 5.67, 10.004], [-6.018, 1.278, 10.075], [-10.04, 1.283, 10.107], [-2.008, 1.287, 10.132], [-8.017, 4.34, 11.919], [-4.021, 4.339, 11.951], [-0.02, 4.335, 11.979], [-6.046, 2.778, 12.226], [-9.992, 2.813, 12.262], [-2.046, 2.792, 12.32], [-1.811, 5.906, 13.168], [-10.779, 0.367, 13.267], [-4.814, 0.487, 13.346], [-7.793, 0.579, 13.365], [-0.321, 1.891, 15.098], [-3.175, 1.918, 15.106], [-9.413, 1.98, 15.128], [-6.25, 2.008, 15.157], [-0.269, 4.688, 15.212], [-3.305, 4.701, 15.234], [-9.28, 4.75, 15.263], [-6.314, 4.772, 15.286], [-7.811, 3.324, 17.219], [-4.766, 3.32, 17.214], [-1.769, 3.308, 17.211], [-10.829, 3.319, 17.215], [-7.81, 0.531, 17.227], [-4.766, 0.511, 17.212], [-1.77, 0.466, 17.217], [-10.826, 0.492, 17.219], [-6.285, 1.917, 19.26], [-3.272, 1.898, 19.253], [-0.279, 1.897, 19.261], [-9.315, 1.916, 19.27], [-6.282, 4.764, 19.25], [-3.274, 4.745, 19.254], [-0.282, 4.743, 19.264], [-9.313, 4.762, 19.26], [-4.763, 0.474, 21.3], [-1.783, 0.46, 21.307], [-10.831, 0.474, 21.308], [-7.793, 0.476, 21.3], [-4.764, 3.345, 21.297], [-1.782, 3.309, 21.298], [-10.83, 3.349, 21.308], [-7.792, 3.378, 21.29]]}, "structure_relaxed_in_r2scan": {"lattice_angstrom": [[0.0, 5.692, 0.0], [-12.035, 0.0, 0.0], [-3.772, -2.857, 38.497]], "species": ["Ag", "Ag", "Ag", "Ag", "Ag", "Ag", "Ag", "Ag", "Ag", "Ag", "Ag", "Ag", "In", "In", "In", "P", "P", "P", "P", "P", "P", "Al", "Al", "Al", "In", "In", "In", "P", "P", "P", "Al", "P", "Al", "P", "Al", "P", "In", "In", "In", "P", "P", "P", "Al", "P", "Al", "P", "Al", "P", "In", "In", "In", "P", "P", "P", "Al", "P", "Al", "P", "Al", "P", "In", "In", "In", "P", "P", "P", "Al", "P", "Al", "P", "Al", "P", "P", "P", "P", "In", "In", "In", "Al", "Al", "Al", "P", "P", "P", "P", "P", "P", "In", "In", "In", "Ag", "Ag", "Ag", "Ag", "Ag", "Ag", "Ag", "Ag", "Ag", "Ag", "Ag", "Ag", "Ag", "Ag", "Ag", "Ag", "Ag", "Ag", "Ag", "Ag", "Ag", "Ag", "Ag", "Ag", "Ag", "Ag", "Ag", "Ag", "Ag", "Ag", "Ag", "Ag", "Ag", "Ag", "Ag", "Ag"], "cartesian_positions_angstrom": [[-5.518, 4.77, -15.264], [-2.556, 4.766, -15.269], [-8.532, 4.697, -15.228], [-11.587, 4.693, -15.232], [-5.628, 2.002, -15.159], [-2.438, 1.998, -15.163], [-11.48, 1.905, -15.098], [-8.65, 1.909, -15.088], [-4.036, 0.614, -13.388], [-7.029, 0.447, -13.317], [-1.055, 0.433, -13.313], [-10.063, 5.884, -13.196], [-10.029, 2.779, -12.329], [-2.049, 2.798, -12.246], [-5.987, 2.797, -12.239], [-12.028, 4.339, -11.961], [-8.037, 4.339, -11.957], [-4.017, 4.35, -11.934], [-10.032, 1.296, -10.125], [-2.001, 1.291, -10.091], [-6.026, 1.289, -10.088], [-12.031, 5.67, -9.989], [-8.033, 5.67, -9.988], [-4.013, 5.673, -9.975], [-10.03, 2.824, -8.067], [-2.003, 2.828, -8.057], [-6.022, 2.828, -8.057], [-12.032, 4.38, -8.0], [-8.028, 4.38, -7.999], [-4.012, 4.375, -7.992], [-8.024, 0.0, -6.018], [-10.03, 1.294, -6.018], [-4.012, 0.0, -6.018], [-6.018, 1.294, -6.018], [-12.035, 0.0, -6.018], [-2.006, 1.294, -6.018], [-10.03, 2.846, -4.012], [-6.018, 2.846, -4.012], [-2.006, 2.846, -4.012], [-8.024, 4.398, -4.012], [-4.012, 4.398, -4.012], [-12.035, 4.398, -4.012], [-8.024, 0.0, -2.006], [-10.03, 1.294, -2.006], [-4.012, 0.0, -2.006], [-6.018, 1.294, -2.006], [-12.035, 0.0, -2.006], [-2.006, 1.294, -2.006], [-10.03, 2.846, 0.0], [-6.018, 2.846, 0.0], [-2.006, 2.846, 0.0], [-8.024, 4.398, 0.0], [-4.012, 4.398, 0.0], [-12.035, 4.398, 0.0], [-8.024, 0.0, 2.006], [-10.03, 1.294, 2.006], [-4.012, 0.0, 2.006], [-6.018, 1.294, 2.006], [-12.035, 0.0, 2.006], [-2.006, 1.294, 2.006], [-10.03, 2.846, 4.012], [-6.018, 2.846, 4.012], [-2.006, 2.846, 4.012], [-8.024, 4.398, 4.012], [-4.012, 4.398, 4.012], [-12.035, 4.398, 4.012], [-8.024, 0.0, 6.018], [-10.03, 1.294, 6.018], [-4.012, 0.0, 6.018], [-6.018, 1.294, 6.018], [-12.035, 0.0, 6.018], [-2.006, 1.294, 6.018], [-8.026, 4.372, 7.99], [-4.008, 4.375, 7.995], [-12.038, 4.376, 8.0], [-6.016, 2.827, 8.056], [-10.033, 2.823, 8.062], [-2.006, 2.821, 8.068], [-8.025, 5.666, 9.976], [-4.006, 5.664, 9.984], [-0.004, 5.668, 9.989], [-6.014, 1.281, 10.078], [-10.035, 1.288, 10.102], [-2.004, 1.289, 10.124], [-8.007, 4.339, 11.934], [-4.011, 4.328, 11.947], [-0.007, 4.341, 11.966], [-6.036, 2.77, 12.232], [-9.98, 2.802, 12.26], [-2.025, 2.783, 12.315], [-1.79, 5.907, 13.214], [-10.794, 0.377, 13.291], [-4.813, 0.483, 13.349], [-7.803, 0.594, 13.388], [-0.33, 1.885, 15.107], [-3.172, 1.916, 15.103], [-9.424, 1.977, 15.153], [-6.247, 1.998, 15.176], [-0.262, 4.676, 15.233], [-3.312, 4.698, 15.239], [-9.282, 4.746, 15.263], [-6.317, 4.766, 15.276], [-7.81, 3.327, 17.219], [-4.774, 3.323, 17.216], [-1.78, 3.304, 17.208], [-10.829, 3.318, 17.223], [-7.814, 0.534, 17.212], [-4.769, 0.508, 17.2], [-1.779, 0.451, 17.204], [-10.831, 0.485, 17.21], [-6.296, 1.922, 19.256], [-3.281, 1.894, 19.228], [-0.287, 1.891, 19.23], [-9.315, 1.921, 19.263], [-6.296, 4.77, 19.239], [-3.283, 4.74, 19.269], [-0.29, 4.737, 19.281], [-9.315, 4.764, 19.253], [-4.778, 0.473, 21.278], [-1.79, 0.456, 21.298], [-10.836, 0.476, 21.289], [-7.808, 0.48, 21.286], [-4.775, 3.342, 21.294], [-1.789, 3.295, 21.301], [-10.842, 3.343, 21.306], [-7.804, 3.381, 21.293]]}}, {"contact_face": "(110)", "contact_strains_percent": [-2.0, -2.3], "area_angstrom2": 68.5, "formula": "Ag44Al18In21P39", "electron_barrier_eV": 1.31, "hole_barrier_eV": 0.92, "interface_energy_J_per_m2": 0.86, "k_mesh": [4, 4, 1], "largest_force_eV_per_angstrom": 0.026, "relaxation_settled": true, "thickest_mixed_layer_angstrom": 0.0, "contact_atoms": 44, "contact_atoms_over_3.6_angstrom_from_the_semiconductors": 28, "structure_from_the_learned_potential": {"lattice_angstrom": [[4.012, 5.692, 0.0], [-8.024, 5.692, 0.0], [3.886, -2.841, 37.476]], "species": ["Ag", "Ag", "Ag", "Ag", "Ag", "Ag", "Ag", "Ag", "Ag", "Ag", "Ag", "Ag", "Ag", "In", "In", "P", "P", "In", "P", "P", "P", "P", "Al", "Al", "Al", "In", "In", "In", "P", "P", "P", "Al", "P", "Al", "P", "Al", "P", "In", "In", "In", "P", "P", "P", "Al", "P", "Al", "P", "Al", "P", "In", "In", "In", "P", "P", "P", "Al", "P", "Al", "P", "Al", "P", "In", "In", "In", "P", "P", "P", "Al", "P", "Al", "P", "Al", "P", "P", "P", "P", "In", "In", "In", "Al", "Al", "Al", "P", "P", "P", "P", "In", "In", "P", "P", "In", "Ag", "Ag", "Ag", "Ag", "Ag", "Ag", "Ag", "Ag", "Ag", "Ag", "Ag", "Ag", "Ag", "Ag", "Ag", "Ag", "Ag", "Ag", "Ag", "Ag", "Ag", "Ag", "Ag", "Ag", "Ag", "Ag", "Ag", "Ag", "Ag", "Ag", "Ag"], "cartesian_positions_angstrom": [[0.349, 6.138, -15.866], [-2.382, 5.18, -15.876], [-1.01, 1.452, -15.714], [-5.102, 4.303, -15.817], [-3.697, 8.985, -15.697], [-6.291, 7.966, -15.513], [-3.101, 2.884, -14.458], [-1.722, 7.5, -14.505], [-0.38, 3.828, -14.318], [2.376, 4.824, -14.231], [-4.279, 6.415, -13.992], [-7.057, 5.792, -13.969], [0.298, 6.34, -12.973], [-5.918, 8.193, -12.337], [-1.944, 8.679, -12.073], [-4.074, 10.083, -12.095], [-4.019, 4.66, -12.104], [-2.085, 3.017, -11.906], [0.156, 4.171, -11.798], [-1.968, 7.03, -10.078], [-6.019, 6.947, -10.078], [1.998, 6.972, -10.046], [-4.022, 11.34, -10.075], [-3.983, 5.729, -10.013], [0.001, 5.678, -9.963], [-6.016, 8.515, -8.075], [-1.995, 8.551, -8.035], [-2.005, 2.843, -8.021], [-4.02, 10.09, -8.034], [-3.993, 4.409, -8.019], [0.006, 4.38, -7.98], [-4.012, 5.692, -6.018], [-2.006, 6.986, -6.018], [-8.024, 5.692, -6.018], [-6.018, 6.986, -6.018], [0.0, 5.692, -6.018], [2.006, 6.986, -6.018], [-2.006, 8.538, -4.012], [2.006, 2.846, -4.012], [-2.006, 2.846, -4.012], [-4.012, 4.398, -4.012], [-4.012, 10.09, -4.012], [0.0, 4.398, -4.012], [-4.012, 5.692, -2.006], [-2.006, 6.986, -2.006], [-8.024, 5.692, -2.006], [-6.018, 6.986, -2.006], [0.0, 5.692, -2.006], [2.006, 6.986, -2.006], [-2.006, 8.538, 0.0], [2.006, 2.846, 0.0], [-2.006, 2.846, 0.0], [-4.012, 4.398, 0.0], [-4.012, 10.09, 0.0], [0.0, 4.398, 0.0], [-4.012, 5.692, 2.006], [-2.006, 6.986, 2.006], [-8.024, 5.692, 2.006], [-6.018, 6.986, 2.006], [0.0, 5.692, 2.006], [2.006, 6.986, 2.006], [-2.006, 8.538, 4.012], [2.006, 2.846, 4.012], [-2.006, 2.846, 4.012], [-4.012, 4.398, 4.012], [-4.012, 10.09, 4.012], [0.0, 4.398, 4.012], [-4.012, 5.692, 6.018], [-2.006, 6.986, 6.018], [-8.024, 5.692, 6.018], [-6.018, 6.986, 6.018], [0.0, 5.692, 6.018], [2.006, 6.986, 6.018], [-0.004, 4.375, 7.979], [-4.002, 4.405, 8.019], [-4.029, 10.084, 8.028], [-2.014, 2.838, 8.026], [-2.004, 8.547, 8.038], [-6.026, 8.513, 8.077], [-0.014, 5.668, 9.964], [-4.001, 5.722, 10.014], [-4.037, 11.329, 10.07], [1.983, 6.962, 10.046], [-1.984, 7.018, 10.075], [-6.039, 6.939, 10.076], [0.134, 4.167, 11.81], [-2.109, 2.998, 11.907], [-1.966, 8.674, 12.067], [-4.101, 10.069, 12.088], [-4.044, 4.655, 12.107], [-5.943, 8.18, 12.336], [0.135, 6.35, 12.972], [-4.39, 6.4, 14.005], [-7.169, 5.778, 13.989], [2.244, 4.84, 14.193], [-0.502, 3.842, 14.318], [-3.238, 2.922, 14.416], [-1.851, 7.52, 14.52], [-6.41, 7.978, 15.503], [-3.829, 9.007, 15.697], [-1.143, 1.465, 15.684], [-5.224, 4.306, 15.832], [0.226, 6.156, 15.853], [-2.501, 5.186, 15.882], [-4.497, 6.652, 17.212], [-0.448, 3.748, 17.217], [-7.204, 5.729, 17.154], [-1.822, 7.573, 17.352], [-3.179, 2.848, 17.316], [2.212, 4.696, 17.152], [-5.182, 4.276, 18.769], [-1.172, 1.433, 18.702], [-3.824, 8.998, 18.705], [-2.483, 5.188, 18.814], [0.189, 6.142, 18.76], [1.532, 2.355, 18.658], [-1.799, 7.529, 20.312], [2.191, 4.73, 20.131], [-4.464, 6.596, 20.248], [-3.19, 2.864, 20.311], [-0.486, 3.799, 20.262], [-7.193, 5.7, 20.141]]}, "structure_relaxed_in_r2scan": {"lattice_angstrom": [[4.012, 5.692, 0.0], [-8.024, 5.692, 0.0], [3.873, -2.834, 37.452]], "species": ["Ag", "Ag", "Ag", "Ag", "Ag", "Ag", "Ag", "Ag", "Ag", "Ag", "Ag", "Ag", "Ag", "In", "In", "P", "P", "In", "P", "P", "P", "P", "Al", "Al", "Al", "In", "In", "In", "P", "P", "P", "Al", "P", "Al", "P", "Al", "P", "In", "In", "In", "P", "P", "P", "Al", "P", "Al", "P", "Al", "P", "In", "In", "In", "P", "P", "P", "Al", "P", "Al", "P", "Al", "P", "In", "In", "In", "P", "P", "P", "Al", "P", "Al", "P", "Al", "P", "P", "P", "P", "In", "In", "In", "Al", "Al", "Al", "P", "P", "P", "P", "In", "In", "P", "P", "In", "Ag", "Ag", "Ag", "Ag", "Ag", "Ag", "Ag", "Ag", "Ag", "Ag", "Ag", "Ag", "Ag", "Ag", "Ag", "Ag", "Ag", "Ag", "Ag", "Ag", "Ag", "Ag", "Ag", "Ag", "Ag", "Ag", "Ag", "Ag", "Ag", "Ag", "Ag"], "cartesian_positions_angstrom": [[0.371, 6.136, -15.863], [-2.37, 5.176, -15.905], [-0.99, 1.45, -15.698], [-5.088, 4.299, -15.814], [-3.69, 8.974, -15.681], [-6.27, 7.961, -15.484], [-3.091, 2.886, -14.472], [-1.701, 7.481, -14.518], [-0.372, 3.832, -14.324], [2.385, 4.825, -14.245], [-4.257, 6.407, -13.997], [-7.037, 5.781, -13.965], [0.341, 6.347, -12.972], [-5.92, 8.17, -12.344], [-1.988, 8.644, -12.089], [-4.094, 10.093, -12.085], [-4.049, 4.631, -12.115], [-2.1, 3.004, -11.891], [0.134, 4.166, -11.796], [-1.98, 7.014, -10.075], [-6.026, 6.951, -10.066], [1.984, 6.96, -10.036], [-4.021, 11.341, -10.065], [-3.996, 5.723, -10.018], [-0.01, 5.658, -9.955], [-6.017, 8.516, -8.068], [-2.001, 8.542, -8.042], [-2.011, 2.841, -8.023], [-4.021, 10.085, -8.028], [-4.0, 4.404, -8.026], [0.0, 4.374, -7.975], [-4.012, 5.692, -6.018], [-2.006, 6.986, -6.018], [-8.024, 5.692, -6.018], [-6.018, 6.986, -6.018], [0.0, 5.692, -6.018], [2.006, 6.986, -6.018], [-2.006, 8.538, -4.012], [2.006, 2.846, -4.012], [-2.006, 2.846, -4.012], [-4.012, 4.398, -4.012], [-4.012, 10.09, -4.012], [0.0, 4.398, -4.012], [-4.012, 5.692, -2.006], [-2.006, 6.986, -2.006], [-8.024, 5.692, -2.006], [-6.018, 6.986, -2.006], [0.0, 5.692, -2.006], [2.006, 6.986, -2.006], [-2.006, 8.538, 0.0], [2.006, 2.846, 0.0], [-2.006, 2.846, 0.0], [-4.012, 4.398, 0.0], [-4.012, 10.09, 0.0], [0.0, 4.398, 0.0], [-4.012, 5.692, 2.006], [-2.006, 6.986, 2.006], [-8.024, 5.692, 2.006], [-6.018, 6.986, 2.006], [0.0, 5.692, 2.006], [2.006, 6.986, 2.006], [-2.006, 8.538, 4.012], [2.006, 2.846, 4.012], [-2.006, 2.846, 4.012], [-4.012, 4.398, 4.012], [-4.012, 10.09, 4.012], [0.0, 4.398, 4.012], [-4.012, 5.692, 6.018], [-2.006, 6.986, 6.018], [-8.024, 5.692, 6.018], [-6.018, 6.986, 6.018], [0.0, 5.692, 6.018], [2.006, 6.986, 6.018], [-0.007, 4.372, 7.977], [-4.006, 4.402, 8.026], [-4.03, 10.082, 8.027], [-2.019, 2.836, 8.026], [-2.008, 8.542, 8.041], [-6.026, 8.512, 8.069], [-0.023, 5.651, 9.96], [-4.011, 5.721, 10.018], [-4.035, 11.331, 10.066], [1.971, 6.955, 10.04], [-1.993, 7.01, 10.074], [-6.043, 6.945, 10.066], [0.109, 4.164, 11.809], [-2.127, 2.99, 11.897], [-2.006, 8.648, 12.079], [-4.125, 10.08, 12.086], [-4.07, 4.632, 12.118], [-5.95, 8.162, 12.344], [0.178, 6.359, 12.977], [-4.372, 6.395, 14.011], [-7.155, 5.774, 13.988], [2.252, 4.84, 14.226], [-0.492, 3.843, 14.329], [-3.225, 2.914, 14.448], [-1.835, 7.505, 14.535], [-6.392, 7.97, 15.481], [-3.826, 8.998, 15.692], [-1.125, 1.466, 15.686], [-5.216, 4.307, 15.834], [0.242, 6.153, 15.86], [-2.496, 5.186, 15.91], [-4.489, 6.647, 17.231], [-0.432, 3.755, 17.225], [-7.207, 5.73, 17.147], [-1.812, 7.576, 17.36], [-3.171, 2.855, 17.346], [2.227, 4.699, 17.158], [-5.182, 4.286, 18.756], [-1.17, 1.442, 18.704], [-3.818, 9.002, 18.693], [-2.472, 5.197, 18.827], [0.195, 6.151, 18.76], [1.542, 2.358, 18.63], [-1.786, 7.539, 20.295], [2.198, 4.733, 20.104], [-4.451, 6.603, 20.228], [-3.197, 2.872, 20.306], [-0.484, 3.799, 20.229], [-7.187, 5.705, 20.103]]}}], "notes_on_the_results": {"notes": ["the search could add or remove atoms at the chemical potentials given, as if from a reservoir, and the interface energy includes what that gained; had the two crystals been their only source, with pure elements left over or the alloy's proportions shifted, the same cells would give 0.83 J/m², or less if those elements reacted in turn"]}, "run_times": ["structure search with the learned potential PET-MAD, 3 runs (84 to 126 atoms): 383 to 547 s each on 16 vCPUs (AMD EPYC).", "r²SCAN relaxation in our DFT code, 3 runs (84 to 126 atoms): 83 to 130 s each on 16 vCPUs (AMD EPYC).", "r²SCAN single point in our DFT code (84 atoms): 193 s on 16 vCPUs (AMD EPYC).", "r²SCAN single point in our DFT code, 2 runs (122 to 126 atoms): 156 to 174 s each on 16 vCPUs (AMD EPYC)."]}